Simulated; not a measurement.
{"formula": "HgGa4As4Se", "space_group": "R3m", "property": "Raman spectrum", "method": {"name": "harmonic modes at Γ, from force constants by displacements in r²SCAN+rVV10, and Born charges and Raman tensors by perturbation theory in r²SCAN, with Placzek's formula for a powder's areas at 532 nm and 300 K, off resonance", "program": "The DFT code, with our own scripts for the modes, their symmetries and their areas", "known_error": "In our tests on 40 insulators, half of 110 measured Raman lines were met within 1.4%, and nine in ten within 7%."}, "notes": ["Strongest means of largest area. Widths aren't calculated, and a narrow line may stand taller.", "Only a few kinds of bond are examined in naming a mode's motion, so it may also stretch others.", "The values leave out spin–orbit coupling.", "The remaining notes are on the crystal's structure and ground state.", "Without spin–orbit coupling, a narrow gap in r²SCAN+rVV10 of a compound of Sb, Te, Hg or Tl can be too wide as well as too narrow.", "With spin–orbit coupling a gap in r²SCAN+rVV10 is usually too narrow, so it needn't be nearer the real one than the gap without."], "caution": "Some of these results are doubtful; see the notes after them.", "structure": {"cell": {"a": 4.026, "c": 50.365}, "sites": [["Hg", "3a", 0, 0, 0], ["Ga", "3a", 0, 0, 0.1949], ["Ga", "3a", 0, 0, 0.3992], ["Ga", "3a", 0, 0, 0.5925], ["Ga", "3a", 0, 0, 0.7971], ["As", "3a", 0, 0, 0.0503], ["As", "3a", 0, 0, 0.2436], ["As", "3a", 0, 0, 0.4479], ["As", "3a", 0, 0, 0.8457], ["Se", "3a", 0, 0, 0.6402]], "relaxed_in": "r²SCAN+rVV10", "starting_structure": "a calculated one, made by putting other elements into a structure from the Materials Project or the Crystallography Open Database and relaxing it with the learned potential PET-OMat"}, "values": {"lines_allowed_by_symmetry": 18, "strongest_line_cm-1": null, "strongest_line_percent_of_area": null, "strongest_line_efficiency_1e-9_per_cm_per_sr": null, "total_efficiency_1e-9_per_cm_per_sr": null, "lines": [{"frequency_cm-1": 22, "symmetry": "E", "area_percent_of_strongest": null, "kinetic_energy_and_motion": "Hg 59%, As 16%, Ga 16%"}, {"frequency_cm-1": 40, "symmetry": "E", "area_percent_of_strongest": null, "kinetic_energy_and_motion": "As 50%, Ga 50%"}, {"frequency_cm-1": 51, "symmetry": "E", "area_percent_of_strongest": null, "kinetic_energy_and_motion": "Ga 50%, As 49%"}, {"frequency_cm-1": 60, "symmetry": "E", "area_percent_of_strongest": null, "kinetic_energy_and_motion": "Ga 51%, As 49%"}, {"frequency_cm-1": 87, "symmetry": "A1", "area_percent_of_strongest": null, "kinetic_energy_and_motion": "Hg 45%, As 32%, Ga 22%"}, {"frequency_cm-1": 102, "symmetry": "A1", "area_percent_of_strongest": null, "kinetic_energy_and_motion": "Ga 46%, As 37%, Se 16%"}, {"frequency_cm-1": 132, "symmetry": "E", "area_percent_of_strongest": null, "kinetic_energy_and_motion": "Se 81%, Hg 17%"}, {"frequency_cm-1": 156, "symmetry": "A1", "area_percent_of_strongest": null, "kinetic_energy_and_motion": "Ga 39%, As 24%, Hg 21%"}, {"frequency_cm-1": 185, "symmetry": "A1", "area_percent_of_strongest": null, "kinetic_energy_and_motion": "Ga 48%, As 36%, Se 15%"}, {"frequency_cm-1": 224, "symmetry": "A1", "area_percent_of_strongest": null, "kinetic_energy_and_motion": "As 88%"}, {"frequency_cm-1": 249, "symmetry": "A1", "area_percent_of_strongest": null, "kinetic_energy_and_motion": "Ga 52%, As 34%; stretches Ga–As"}, {"frequency_cm-1": 256, "symmetry": "E", "area_percent_of_strongest": null, "kinetic_energy_and_motion": "As 51%, Ga 49%; stretches Ga–As"}, {"frequency_cm-1": 256, "symmetry": "A1", "area_percent_of_strongest": null, "kinetic_energy_and_motion": "Ga 55%, As 32%; stretches Ga–As"}, {"frequency_cm-1": 258, "symmetry": "E", "area_percent_of_strongest": null, "kinetic_energy_and_motion": "As 50%, Ga 50%; stretches Ga–As"}, {"frequency_cm-1": 260, "symmetry": "E", "area_percent_of_strongest": null, "kinetic_energy_and_motion": "Ga 50%, As 49%; stretches Ga–As"}, {"frequency_cm-1": 263, "symmetry": "E", "area_percent_of_strongest": null, "kinetic_energy_and_motion": "Ga 51%, As 49%; stretches Ga–As"}, {"frequency_cm-1": 271, "symmetry": "A1", "area_percent_of_strongest": null, "kinetic_energy_and_motion": "Ga 51%, As 49%; stretches Ga–As"}, {"frequency_cm-1": 277, "symmetry": "A1", "area_percent_of_strongest": null, "kinetic_energy_and_motion": "Ga 53%, As 34%; stretches Ga–As"}], "optical_modes_by_where_symmetry_allows_them": {"Raman and infrared": "9A1 + 9E"}, "mean_electronic_permittivity": 11.77}, "ground_state": {"method": "r²SCAN+rVV10", "program": "dft", "energy_above_hull_meV_per_atom": 17, "magnetic_order": "none"}, "notes_on_the_results": {"notes": ["In r²SCAN+rVV10 the least direct gap is only 0.56 eV, under our limit of 0.7 eV, below which a response of third order depends strongly on the gap, and may not be converged. So the lines' areas are unsettled, and nothing that rests on them counts as a value.", "Its lines under 50 cm⁻¹ aren't counted among the strongest, in the shares or in the efficiencies. They lie close to the laser's own line, and their areas go nearly as the inverse square of an unsure frequency. As calculated, and in percent of the strongest line above 50 cm⁻¹, those areas are 332 at 22 and under 1 at 40 cm⁻¹.", "By the unsettled areas, the line of largest area above 50 cm⁻¹, at 263 cm⁻¹ and of symmetry E, has an efficiency of 4600 × 10⁻⁹ per cm and steradian, and 38% of the area of all the transverse lines above 50 cm⁻¹. Together, they have 12050 × 10⁻⁹ per cm and steradian.", "For the three strongest lines above 50 cm⁻¹ by the unsettled areas, the sites with at least 15% of the kinetic energy are: As2 (19%) and Ga3 (18%) in the E line at 263 cm⁻¹; Se (81%) and Hg (17%) in the E line at 132 cm⁻¹; Ga3 (30%), Ga2 (24%) and As3 (19%) in the A1 line at 256 cm⁻¹. An element's sites are numbered in the structure's order.", "With a least direct gap of only 0.56 eV in r²SCAN+rVV10, the Raman strengths are rough, and in our test a gap of 1.2 eV gave ZnO the wrong strongest line. They grow fast as a gap narrows, so any error in the gap shows in them, and a laser of 2.33 eV that is near the real gap, or above it, gives other strengths, by resonance.", "Polar modes are given at their transverse frequencies, with only the Raman area that is scattered within about 15 cm⁻¹ of those. Their longitudinal and oblique waves scatter at other frequencies, up to 283 cm⁻¹, and are left out of the lines, the total and the shares.", "In its harmonic spectrum, by frozen waves, a mode at Γ or on the zone's boundary is too soft, beside the calculation's noise, to be sure of its frequency or that it's real."]}, "run_times": {"this_property": ["r²SCAN+rVV10 finite-difference Γ-point phonons with their ground state (10 atoms, 196 k-points): 2.0 min on 16 vCPUs (AMD EPYC).", "r²SCAN DFPT permittivity and Born charges with their ground state (10 atoms, 196 k-points, further k-points of its own for the field's response): 2.5 min on 16 vCPUs (AMD EPYC).", "r²SCAN DFPT Raman tensors and χ⁽²⁾ with their ground state (10 atoms, 49 k-points, 1,323-point k-mesh for the density and further k-points of its own for the field's response): 13 min on 16 vCPUs (AMD EPYC).", "Together these used 4.8 vCPU-hours."]}}